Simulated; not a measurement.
{"formula": "Hf2Zr4In3N3", "space_group": "C2/c", "property": "Bader charges", "method": {"name": "r²SCAN, with Bader's analysis of the density", "program": "our DFT code", "known_error": "In our tests on over 100 crystals, our DFT code's and VASP's mean charges of an element differed by 0.01 e in the median, and by about 0.3 e at most, in perchlorates, where our DFT code's match a calculation with all the electrons."}, "notes": ["A Bader charge is not an oxidation state: in a salt it's usually smaller, and in an alloy it also counts how the atoms share the space.", "Our own script averages the atoms' charges, and gives any maximum of the density on a bond between two like atoms of a non-metal or metalloid to those atoms.", "Electrons between the atoms, as in an electride, count as an atom's unless the density has a maximum there.", "The values leave out spin–orbit coupling."], "values": {"mean_charges_e": {"Hf": 1.5, "Zr": 1.46, "In": -0.95, "N": -2.0}, "mean_basin_volumes_Å3": {"Hf": 14.9, "Zr": 14.8, "In": 26.8, "N": 12.4}}, "structure": {"cell": {"a": 9.818, "b": 5.668, "c": 15.217, "beta": 102.42}, "sites": [["Hf", "8f", 0.057, 0.0843, 0.9175], ["Zr", "8f", 0.1117, 0.419, 0.0849], ["Zr", "8f", 0.2206, 0.4155, 0.4151], ["In", "4e", 0, 0.5893, 0.25], ["In", "8f", 0.1635, 0.0807, 0.2493], ["N", "4c", 0.25, 0.25, 0], ["N", "8f", 0.081, 0.2434, 0.5]], "relaxed_in": "r²SCAN", "starting_structure": "a calculated one from the Open Quantum Materials Database"}, "ground_state": {"method": "r²SCAN", "program": "our DFT code", "energy_above_hull_meV_per_atom": 0, "magnetic_order": "none"}, "run_times": {"this_property": ["Our DFT code, r²SCAN single point with Bader charges (24 atoms, 225 k-points): 50 s on 16 vCPUs (Intel Xeon)."]}}